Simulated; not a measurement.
{"formula": "Cd4TeSe3", "space_group": "P-43m", "property": "surface energy and band edges", "of": {"face": "(2 1 0)", "terminations": ["Se (out of TeSe), with Cd at 0.62 Å, half a plane of Se at 1.39 Å and Cd at 2.06 Å beneath it as cut", "half a plane of Se, with Cd at 0.67 Å, Te (out of TeSe) at 1.39 Å and Cd at 2.01 Å beneath it as cut"]}, "method": {"name": "r²SCAN+rVV10 on a slab, with HSE06 for the band edges that are marked so", "program": "dft", "known_error": "In our tests on ten faces, ionisation energies were on average 0.4 eV off in HSE06 and 0.8 in r²SCAN, and up to 1.1 and 1.7 too low (MgO), and seven faces' affinities 0.3 and 0.4 eV off on average, and up to 0.9 and 1.2; the surface energy is untested."}, "notes": ["The band edges are the crystal's own, and leave out the face's states in the gap, which either side may hold.", "The cut isn't flat, but goes round some atoms.", "The cut breaks 8.1 Cd–Se (2.66 Å) and 1.2 Cd–Te (2.78 Å) bonds per nm², for the two new faces together.", "The slab's two sides differ, so its energy and stress are their means, and any pair of numbers is in the order of the terminations.", "The slab is bare and stoichiometric. A learned potential (PET-OMat) chose its cut and starting positions, from which r²SCAN+rVV10 relaxed it, with its middle held. A reconstruction may have been missed.", "The remaining notes are on the crystal's structure and ground state.", "Without spin–orbit coupling, a narrow gap in r²SCAN+rVV10 of a compound of Sb, Te, Hg or Tl can be too wide as well as too narrow.", "With spin–orbit coupling a gap in r²SCAN+rVV10 is usually too narrow, so it needn't be nearer the real one than the gap without."], "values": {"mean_surface_energy_J_per_m2": 0.65, "ionisation_energy_eV": [6.39, 6.36], "electron_affinity_eV": [5.46, 5.43], "ionisation_energy_hse06_eV": [6.67, 6.65], "electron_affinity_hse06_eV": [5.27, 5.25], "filled_surface_states_above_valence_top_eV": 0.64, "mean_tensile_surface_stress_averaged_over_directions_N_per_m": 0.2, "outer_atoms_move_out_from_slab_middle_A": [{"Se": 0.13}, {"Se": 0.06}]}, "structure": {"cell": {"a": 6.206}, "sites": [["Cd", "4e", 0.2589, 0.2589, 0.2589], ["Te", "1a", 0, 0, 0], ["Se", "3c", 0, 0.5, 0.5]], "relaxed_in": "r²SCAN+rVV10", "starting_structure": "an ordered model of a disordered alloy, made by putting other elements into a structure from the Materials Project or the Crystallography Open Database and relaxing it with the learned potential PET-OMat", "slab": {"atoms": 48, "thickness_A": 16.7, "surface_cell": {"a": 6.21, "b": 13.88, "gamma": 90.0}}}, "ground_state": {"method": "r²SCAN+rVV10", "program": "dft", "energy_above_hull_meV_per_atom": 11, "magnetic_order": "none"}, "notes_on_the_results": {"notes": ["The values leave out spin–orbit coupling, which takes the crystal's gap from 0.93 to 0.77 eV, and can move both band edges.", "Another cut of this face gives 0.65 J/m²."]}, "run_times": {"this_property": ["The learned potential PET-OMat, first guess at the structure, which DFT may not use (8 atoms): 7 s on 4 vCPUs (Intel Xeon).", "The learned potential PET-OMat, screening and relaxations of candidate slabs, 3 runs (at most 128 atoms): from 56 s (1 face) to 4.7 min (9 faces) on 16 vCPUs (AMD EPYC), summing to 6.7 min.", "r²SCAN+rVV10 single point, 14 runs: from 23 s (24 atoms, 20 k-points, cell with vacuum) to 3.1 min (96 atoms, 9 k-points, cell with vacuum) on 16 vCPUs (AMD EPYC), summing to 17 min.", "r²SCAN+rVV10 single point, 5 runs: from 16 s (8 atoms, 160 k-points) to 46 s (24 atoms, 6 k-points, cell with vacuum) on 4 vCPUs (AMD EPYC), summing to 2.6 min.", "r²SCAN+rVV10 relaxation in a fixed cell, 8 runs (cell with vacuum): from 46 s (24 atoms, 16 k-points, 6 steps) to 3.5 min (96 atoms, 4 k-points, 6 steps) on 16 vCPUs (AMD EPYC), summing to 14 min.", "r²SCAN+rVV10 single point with band energies, 4 runs (cell with vacuum): from 55 s (32 atoms, 25 k-points, bands at 13 k-points) to 7.8 min (96 atoms, 9 k-points, bands at 12 k-points) on 16 vCPUs (AMD EPYC), summing to 14 min.", "r²SCAN+rVV10 single point with band energies, 2 runs (8 atoms, bands at 1 k-point): 8 s (54 k-points) and 9 s (5×5×5 k-mesh) on 4 vCPUs (AMD EPYC).", "HSE06 single point with band energies (8 atoms, 54 k-points, bands at 1 k-point): 27 s on 16 vCPUs (AMD EPYC).", "HSE06 single point, 3 runs (cell with vacuum): from 7.5 min (24 atoms, 6 k-points) to 46 min (32 atoms, 6 k-points) on 16 vCPUs (AMD EPYC), summing to 70 min.", "HSE06 single point, out of memory (64 atoms, 4 k-points, cell with vacuum): 47 s on 16 vCPUs (AMD EPYC).", "Together these used 33 vCPU-hours.", "These runs were for 4 cuts of its faces together."]}}